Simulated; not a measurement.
{"formula": "NiPdGa2", "space_group": "P2_1", "property": "orbital make-up of the electronic states", "method": {"name": "r²SCAN, with Löwdin's projections of the states", "program": "our DFT code", "known_error": "In our tests on 61 crystals, our DFT code and VASP agreed within 0.05 eV on a centre and 1 point on a share nine times in ten, but another choice of orbitals often changes a share by 10 to 60% of itself, and typically moves a centre by 0.1 eV, or by 0.3 for an early metal's d and 0.7 for a metal's p."}, "notes": ["Our DFT code projects the states on free atoms' orbitals, made orthogonal by Löwdin's method, and our own script averages over energy, so counts and shares are approximate.", "A shell's centre is the mean energy of the middle 80% of its filled states, over all its element's atoms, and its marks are the means around their 10% and 90% points. Its count includes its share of the bonds, so a formally empty shell has one too.", "Energies are from the Fermi level, and states are counted down to −12 eV, or −17 for Ga 4s and Ga 4p. A shell may have gaps between its marks, so its centre is a mean and needn't be a level. Weight in a distant band can pull a mark far out, and the centre too.", "Densities of states are of both spins, and are converged to about 5%, except beside narrow peaks and in dips. Those at the Fermi level are averaged over about 0.1 eV, so beside a steep edge they take in its tail.", "The rest of the states lies in shells that aren't named, such as most elements' outer s, or in no orbital, as between the atoms. Most metals' empty p shells aren't projected on, so their neighbours' counts and shares take in part of that weight."], "structure": {"cell": {"a": 4.764, "b": 4.771, "c": 4.773, "beta": 90.96}, "sites": [["Ni", "2a", 0.1068, 0, 0.3569], ["Pd", "2a", 0.3897, 0.2173, 0.8582], ["Ga", "2a", 0.0888, 0.5074, 0.1732], ["Ga", "2a", 0.3988, 0.6987, 0.6456]], "relaxed_in": "r²SCAN", "starting_structure": "a calculated one from the Open Quantum Materials Database"}, "values": {"filled_shells": {"Ni 3d": {"electrons_per_atom": 8.9, "centre_eV": -1.75, "lower_mark_eV": -3.2, "upper_mark_eV": -0.8}, "Pd 4d": {"electrons_per_atom": 9.2, "centre_eV": -3.74, "lower_mark_eV": -5.7, "upper_mark_eV": -1.8}, "Ga 4s": {"electrons_per_atom": 1.1, "centre_eV": -6.89, "lower_mark_eV": -10.0, "upper_mark_eV": -1.8}, "Ga 4p": {"electrons_per_atom": 2.2, "centre_eV": -4.06, "lower_mark_eV": -8.5, "upper_mark_eV": -0.8}}, "states_at_the_fermi_level_per_eV_per_atom": 0.3, "mean_states_per_eV_per_atom_in_ranges_from_the_fermi_level": {"−1.5 to 0 eV": 0.85, "−0.3 to 0 eV": 0.46, "0 to 0.3 eV": 0.19, "0 to 1.5 eV": 0.23}, "shares_at_the_fermi_level_percent": {"Ni 3d": 37, "Ga 4p": 35, "Pd 4d": 12, "Ga 4s": 9, "the rest": 6}, "states_at_the_fermi_level_per_eV_per_atom_of_its_element": {"Ni 3d": 0.45, "Pd 4d": 0.15, "Ga 4s": 0.055, "Ga 4p": 0.21}}, "ground_state": {"method": "r²SCAN", "program": "our DFT code", "energy_above_hull_meV_per_atom": 37, "magnetic_order": "none"}, "notes_on_the_results": {"notes": ["Within 1.5 eV of the Fermi level the density of states, per eV and atom and averaged over about 0.1 eV, is highest (1.68) at the lower end of that range. Within 1.5 eV of the Fermi level it is lowest (0.13) at +0.40 eV."]}, "run_times": {"this_property": ["Our DFT code, r²SCAN single point with density of states (8 atoms, 8×8×8 k-mesh, 14×14×14 k-mesh for the density of states): 73 s on 16 vCPUs (AMD EPYC)."]}}